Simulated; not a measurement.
{"formula": "Ba2Cu2ZrSe5", "space_group": "C2/m", "property": "lattice thermal conductivity", "of": {"temperature_K": 300}, "method": {"name": "the phonons' Boltzmann equation with three-phonon, four-phonon and isotope scattering, and wave-like tunnelling between branches, on forces from r²SCAN+rVV10", "program": "The DFT code, phono3py 4.13 and FourPhonon 1.3, with our own scripts for the force constants", "known_error": "In our test of r²SCAN near 300 K on 44 crystals that are bonded in three dimensions, it lay typically 13% above single crystals' measured values and 50% above polycrystals', and one in ten was off by a factor of 2."}, "notes": ["The crystal is taken as perfectly ordered, and any mixing of its elements on one kind of site, as in a solid solution, would usually lower the conductivity, and greatly if their masses differ widely.", "The conductivity is a mean over directions, for the perfect lattice as it is at 0 K, whether or not that survives to this temperature.", "The force constants were fitted to the forces in 142 randomly displaced supercells, without the long-range forces of Born charges, for which the crystal's gap in r²SCAN+rVV10 is too narrow.", "The strongest bonds set the cubic forces' share, which says little of a loosely held atom.", "The carriers' medians are weighted by the heat that each mode carries, and that of the free path needn't be the product of the other two. These medians follow whichever modes still carry the heat, so more scattering can raise them.", "The carriers' speed along a direction is only its part that way, and the figures that name no direction are of the mean.", "Branches are counted from the lowest at each wavevector.", "The phonons' mesh has 910 wavevectors, and a listed mode's share of the heat is that of all its equivalent wavevectors together. The modes nearest Γ also stand for the longer waves that the mesh misses, so their shares, and those of the lowest frequencies, depend on the mesh.", "Tunnelling between branches is in the conductivity, and is left out of the shares of the heat and of the medians.", "An element's sites are numbered in the order in which the structure lists them.", "Wavevectors q are in the reciprocal axes of the conventional cell.", "The remaining notes are on the crystal's structure and ground state.", "r²SCAN+rVV10 puts Cu's and Ag's filled d levels too high, so such a compound's gap is typically 0.6 to 1.1 eV too narrow, and can close."], "structure": {"cell": {"a": 14.056, "b": 4.104, "c": 9.487, "beta": 115.69}, "sites": [["Ba", "4i", 0.1762, 0, 0.7016], ["Cu", "4i", 0.4505, 0, 0.7167], ["Zr", "2a", 0, 0, 0], ["Se", "2d", 0, 0.5, 0.5], ["Se", "4i", 0.1459, 0, 0.3031], ["Se", "4i", 0.3852, 0, 0.0521]], "relaxed_in": "r²SCAN+rVV10", "starting_structure": "a calculated one, made by putting other elements into a structure from the Materials Project or the Crystallography Open Database and relaxing it with the learned potential PET-OMat"}, "values": {"conductivity_W_per_m_K": 1.6, "conductivity_by_axis_W_per_m_K": {"a": 1.3, "b": 2.4, "c": 1.1}, "principal_conductivities_W_per_m_K": [1.1, 1.4, 2.4], "isotopically_pure_conductivity_W_per_m_K": 1.6, "conductivity_in_100_nm_grains_W_per_m_K": 1.3, "conductivity_by_axis_within_one_100_nm_grain_W_per_m_K": {"a": 0.97, "b": 2.0, "c": 0.78}, "frequency_below_which_heat_is_carried_in_100_nm_grains_cm-1": {"50%": 47, "90%": 100}, "percent_of_heat_by_the_lowest_three_branches_in_100_nm_grains": 55, "lattice_thermal_diffusivity_mm2_per_s": 0.99, "isochoric_heat_capacity_MJ_per_m3_K": 1.62, "heat_carriers": {"median_free_path_nm": 16, "median_speed_km_per_s": 1.9, "median_lifetime_ps": 7.6, "percent_of_heat_capacity_that_carries_half_the_heat": 1.3}, "heat_carriers_along_the_best_direction": {"median_speed_km_per_s": 1.6, "median_lifetime_ps": 5.2, "percent_of_heat_capacity_that_carries_half_the_heat": 1.6}, "heat_carriers_along_the_worst_direction": {"median_speed_km_per_s": 1.4, "median_lifetime_ps": 15, "percent_of_heat_capacity_that_carries_half_the_heat": 0.25}, "frequency_below_which_heat_is_carried_cm-1": {"50%": 38, "90%": 89}, "percent_of_heat_by_frequency_cm-1": {"0 to 20": 17, "20 to 40": 35, "40 to 60": 18, "60 to 80": 16, "80 to 100": 6, "100 to 120": 4, "over 120": 4}, "percent_of_heat_by_branch": {"1": 23, "2": 22, "3": 19, "4": 6, "5": 4, "6": 6, "7 to 30": 20}, "modes_that_carry_the_most_heat": [{"branch": 3, "at": "q = (1/5, 0, −1/7)", "equivalent_wavevectors": 2, "frequency_cm-1": 22, "speed_km_per_s": 3.7, "lifetime_ps": 39, "percent_of_heat": 2.5}, {"branch": 3, "at": "q = (1/5, 0, 0)", "equivalent_wavevectors": 2, "frequency_cm-1": 20, "speed_km_per_s": 3.7, "lifetime_ps": 41, "percent_of_heat": 2.4}, {"branch": 3, "at": "q = (0, 0, 1/7)", "equivalent_wavevectors": 2, "frequency_cm-1": 20, "speed_km_per_s": 3.6, "lifetime_ps": 31, "percent_of_heat": 1.7}, {"branch": 2, "at": "q = (1/5, 1/13, −1/7)", "equivalent_wavevectors": 4, "frequency_cm-1": 20, "speed_km_per_s": 2.4, "lifetime_ps": 31, "percent_of_heat": 1.5}, {"branch": 1, "at": "q = (1/5, 1/13, −1/7)", "equivalent_wavevectors": 4, "frequency_cm-1": 17, "speed_km_per_s": 2.2, "lifetime_ps": 34, "percent_of_heat": 1.4}, {"branch": 3, "at": "q = (1/5, 1/13, 0)", "equivalent_wavevectors": 4, "frequency_cm-1": 34, "speed_km_per_s": 4.0, "lifetime_ps": 10, "percent_of_heat": 1.4}, {"branch": 3, "at": "q = (0, 1/13, 0)", "equivalent_wavevectors": 2, "frequency_cm-1": 27, "speed_km_per_s": 4.1, "lifetime_ps": 13, "percent_of_heat": 1.3}, {"branch": 1, "at": "q = (1/5, 0, −1/7)", "equivalent_wavevectors": 2, "frequency_cm-1": 11, "speed_km_per_s": 1.9, "lifetime_ps": 78, "percent_of_heat": 1.3}], "heat_capacity_weighted_anharmonic_linewidth_percent_of_frequency": 3.9, "cubic_forces_at_classical_thermal_displacements_percent_of_harmonic": 23, "four_phonon_percent_of_heat_carrying_phonons_scattering": 14, "tunnelling_percent_of_conductivity": 11}, "ground_state": {"method": "r²SCAN+rVV10", "program": "dft", "energy_above_hull_meV_per_atom": 0, "magnetic_order": "none"}, "notes_on_the_results": {"notes": ["The direction of the lowest principal value lies 8° from c.", "The conductivity would be 18% higher without four-phonon scattering, and 2% lower in the relaxation-time approximation.", "Our own correction for the longest sound waves, which phono3py's mesh samples poorly, gives 10% of the conductivity.", "The grains' walls are taken to scatter every phonon. The conductivity in grains includes 0.18 W/(m K) of tunnelling, which was calculated again with the walls' scattering added to the modes' widths. The values by axis within one grain include tunnelling.", "Tunnelling isn't calculated again for the mean values without four-phonon scattering and with one isotope of each element, but is held at 0.18 W/(m K).", "By the fitted force constants, the lowest optical mode at Γ is 44 cm⁻¹, moving the atoms mostly along b, with 54% of its kinetic energy on Zr, 23% on Cu and 20% on Se (14% on Se3); and the lowest mode of the waves that double the cell, at the zone-boundary point q = (1, 0, 0), is 33 cm⁻¹, moving the atoms mostly along b, with 33% of its kinetic energy on Cu, 33% on Ba and 30% on Se (17% on Se2 and 11% on Se1). Under 40 cm⁻¹ the fit can be off by tens of cm⁻¹, and can hide a weak instability. A mode can be low because its atoms are heavy, so these shares needn't show which atom is held most loosely.", "A separate calculation of its harmonic spectrum, by frozen waves, found no imaginary mode at its own wavevectors."]}, "run_times": {"this_property": ["Drawing of randomly displaced supercells: 2 s on 4 vCPUs (AMD EPYC).", "r²SCAN+rVV10 single point, 146 runs: from 12 s (40 atoms, 18 k-points) to 79 s (50 atoms, 40 k-points) on 16 vCPUs (AMD EPYC), summing to 77 min.", "phono3py and FourPhonon, phonon Boltzmann transport with three-phonon scattering and randomly sampled four-phonon processes, after a fit of force constants to given forces (10 atoms, 910 three-phonon q-points): 5.6 min on 16 vCPUs (AMD EPYC).", "Together these used 22 vCPU-hours."]}}